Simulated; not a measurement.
{"property": "core-level binding energies and their shifts (XPS)", "surface": "bare RuAl(110)", "species": "PCl3 (phosphorus trichloride), after a reaction on the surface. It is split into P (bonded to the surface's Al and Ru) and 3 × Cl (bonded to the surface's Al and Ru). Within the adsorbate 3 P–Cl bonds opened.", "structure_from": "r²SCAN+rVV10 in our DFT code relaxed it, after a search with a learned potential. That search was for the whole adsorbate and met this product on the way, so other products may lie lower, and the barrier to it wasn't calculated. In that functional it lies at -6.50 eV from the clean slab and the free adsorbate.", "series": ["Core levels of the products of the adsorption of the compounds MCl3 on bare RuAl(110), changing the central atom M", "Core levels of the products of the adsorption of PCl3 on bare silicides and aluminides, changing the compound"], "slab": "The slab was cut from the bulk crystal, with 4 atomic layers. The lowest 2 are held at the bulk's places. Here its cell has 32 Ru, 32 Al, P and 3 Cl in all, on 1.00 nm², which makes 1.00 of the added species per nm².", "definition": "A binding energy is the energy that takes one electron out of that atom's core shell, with the other electrons relaxed and the nuclei held, as in the main line of an X-ray photoelectron spectrum (XPS). It counts from the Fermi level. For a shift from a gas, the clean face's work function is added. A shift is this line less the other, so that a positive one is a higher binding energy. Its initial-state part is the change in the depth of the shell's Kohn–Sham level without a hole, and its final-state part is the rest, which is negative where the hole is better screened. Satellites, multiplets and vibrations are left out.", "method": "Plane-wave PAW DFT in VASP 6.6.1, in r²SCAN, RPBE and PBEsol, all on that one structure, with a cutoff of 450 eV, real-space projectors, Gaussian smearing of 0.15 eV, a Γ-centred 3×3 mesh, and the Coulomb kernel cut off across the vacuum. The PAW files are Ru, Al_GW, P_GW and Cl_GW. Each energy is the difference of two self-consistent total energies, with and without the hole (ΔSCF). The hole is spherical and has no spin, and the rest of the core is frozen. The runs have no spin. The electron goes to the Fermi level. Our own classical correction, for a charge and its mirror image with the calculated dipole, takes out the repulsion of the hole's periodic images. Charges are Bader's, from critic2, and count the hole's own. They're only a rough guide to a shift, since a hole makes its atom's basin swell, and the border between two atoms of one element moves easily. So a species' gain of Bader electrons overstates what the hole draws from the slab, most of all where its atom is bonded to the surface. A bond here is a distance within about 0.4 Å of the sum of two covalent radii.", "scale": "The calculation gives only differences, so each functional is made to match one measured line of each element, which no shift depends on: P 2p3/2 at 137.04 eV in PH3 gas (our estimate from the 136.87 eV of Perry et al., 1974, on a later calibration); Cl 2p3/2 at 207.39 eV in HCl gas (as given by Beach, 1985); Ru 3d5/2 at 280 eV from the Fermi level in ruthenium (as given by the X-Ray Data Booklet); Al 2p3/2 at 72.7 eV from the Fermi level in aluminium (as given by Preobrajenski et al., 2021).", "known_errors": "Our lab check was on faces of metals, clean and with atoms or small molecules. r²SCAN missed 19 measured shifts of the substrate's own top atoms by 0.07 eV on average, or 20% of their mean size (RPBE by 0.06 eV and PBEsol by 0.06 eV), and by 0.1 at most, and had the right sign in 15 of the 15 of 0.2 eV or more. It missed 34 binding energies by 0.20 eV on average, or 0.05% (RPBE by 0.26 eV and PBEsol by 0.27 eV), and by 0.7 at most. In a change of those from one species or surface to another it missed by 0.29 eV, or 23% of the changes' mean size. That met our own marks. It had no case like this one, with such a species on this sort of substrate, so these values' errors may be larger. The scale of Ru and Al is set in a metallic crystal, and carries over to other materials less well. On such scales r²SCAN's binding energies of gases were off from measurements by -0.1 to +0.1 eV for Sn, -1.2 to -0.3 eV for Ti, -1.1 to -0.3 eV for Cr, +0.3 to +0.4 eV for Fe and +0.2 to +0.9 eV for Co (at most 0.3%), and no other element was tested. A distance between such a line and another element's has that error too, and shifts between like compounds should be surer. On the molecules by which we chose the PAW files, r²SCAN's shifts differed on average from those of all-electron PySCF, whose whole core relaxes, by 0.25 eV for P (7%; 6 molecules; 0.10 eV in the final-state part alone), 0.09 eV for Cl (3%; 7 molecules; 0.03 eV in the final-state part alone), 0.34 eV for Ru (5%; 3 molecules; 0.07 eV in the final-state part alone) and 0.15 eV for Al (6%; 6 molecules; 0.09 eV in the final-state part alone). In tests on Al, Cu or Ru, a line moved by 0.02 eV on average and 0.07 at most with the holes twice as far apart, at the same coverage (6 holes, in PBEsol); by 0.01 eV on average and 0.02 at most with a finer k-mesh (6 holes, in PBEsol); by 0.04 eV on average and 0.14 at most with a cutoff of 600 eV and exact projectors (6 holes, in r²SCAN). At the top of a tall species the holes' distance moved one by 0.11 eV. No thicker slab of a metal was tested. No shift of a surface species from a free molecule was checked against measurements, and such a one also has the error of the face's vacuum level. The lines are for this coverage, and include the field of the species in the other cells. In three PBEsol tests outside metals, a quarter of the coverage moved a line by 0.14 to 0.37 eV, or 14 to 27% of the species' change to the vacuum level. A line also depends on its structure: bonds 0.02 Å shorter moved one molecule's Hf 4f by 0.22 eV.", "not_calculated": "The lines of 1 further sort of atom in or beside the species.", "substrate": {"about": "Its own lines are of a hole in a supercell of 128 atoms of the bulk crystal, at the slab's calculated lattice. The scales' crystals have lattices of their own, so even a pure metal's line can differ a little from the one that sets its scale.", "binding_energy_eV": {"Ru 3d5/2": {"r²SCAN": 278.67, "RPBE": 278.71, "PBEsol": 278.68}, "Al 2p3/2": {"r²SCAN": 71.62, "RPBE": 71.71, "PBEsol": 71.67}}, "clean_face's_work_function_eV": {"r²SCAN": 4.75, "RPBE": 4.58, "PBEsol": 4.8}, "work_function_with_the_species_in_r²SCAN_eV": 4.91}, "lines": [{"line": "P 2p3/2", "atom": "P1", "which_is": "P, bonded to 2 Ru and 2 Al of the surface", "atoms_like_it_with_itself": 1, "bond_lengths_ang": {"surface Ru": [2.2, 2.21], "surface Al": [2.64, 2.66]}, "height_over_the_clean_face's_outermost_heavy_atom_ang": 1.6, "binding_energy_eV": {"r²SCAN": 128.52, "RPBE": 128.6, "PBEsol": 128.72}, "shifts": [{"from": "free PCl3's P bonded to 3 Cl", "eV": {"r²SCAN": -6.6, "RPBE": -6.45, "PBEsol": -6.21}, "initial-state_part_in_r²SCAN_eV": -2.72, "final-state_part_in_r²SCAN_eV": -3.88}], "in_r²SCAN": {"bader_charge_without_and_with_the_hole_e": [-0.34, -0.64], "species'_gain_of_bader_electrons_with_the_hole": 1.3, "correction_for_the_hole's_images_already_included_eV": 0.0}}, {"line": "Cl 2p3/2", "atom": "Cl2", "which_is": "Cl, bonded to 2 Al and 2 Ru of the surface", "atoms_like_it_with_itself": 1, "bond_lengths_ang": {"surface Al": [2.42, 2.5], "surface Ru": [2.63, 2.77]}, "height_over_the_clean_face's_outermost_heavy_atom_ang": 1.8, "binding_energy_eV": {"r²SCAN": 198.95, "RPBE": 198.96, "PBEsol": 199.0}, "shifts": [{"from": "free PCl3's Cl bonded to P", "eV": {"r²SCAN": -2.7, "RPBE": -2.75, "PBEsol": -2.58}, "initial-state_part_in_r²SCAN_eV": 0.3, "final-state_part_in_r²SCAN_eV": -3.0}], "in_r²SCAN": {"bader_charge_without_and_with_the_hole_e": [-0.72, -0.15], "species'_gain_of_bader_electrons_with_the_hole": 0.48, "correction_for_the_hole's_images_already_included_eV": -0.01}}, {"line": "Cl 2p3/2", "atom": "Cl3", "which_is": "Cl, bonded to Al and 2 Ru of the surface", "atoms_like_it_with_itself": 2, "bond_lengths_ang": {"surface Al": [2.39], "surface Ru": [2.48, 2.51]}, "height_over_the_clean_face's_outermost_heavy_atom_ang": 1.9, "binding_energy_eV": {"r²SCAN": 198.8, "RPBE": 198.86, "PBEsol": 198.92}, "shifts": [{"from": "free PCl3's Cl bonded to P", "eV": {"r²SCAN": -2.85, "RPBE": -2.85, "PBEsol": -2.66}, "initial-state_part_in_r²SCAN_eV": 0.09, "final-state_part_in_r²SCAN_eV": -2.94}], "in_r²SCAN": {"bader_charge_without_and_with_the_hole_e": [-0.63, -0.11], "species'_gain_of_bader_electrons_with_the_hole": 0.58, "range_of_the_like_atoms'_initial-state_shifts_from_this_one_eV": [0.0, 0.15], "correction_for_the_hole's_images_already_included_eV": -0.01}}, {"line": "Ru 3d5/2", "atom": "Ru4", "which_is": "surface Ru bonded to 6 Al and 4 Ru, and to 2 Cl of the species", "atoms_like_it_with_itself": 1, "bond_lengths_ang": {"Al": [2.56, 2.57, 2.6, 2.63, 2.63, 2.67], "Ru": [2.94, 3.0, 3.07, 3.11], "species Cl": [2.49, 2.77]}, "height_over_the_clean_face's_outermost_heavy_atom_ang": 0.1, "binding_energy_eV": {"r²SCAN": 278.75, "RPBE": 278.77, "PBEsol": 278.77}, "shifts": [{"from": "the substrate's own line", "eV": {"r²SCAN": 0.09, "RPBE": 0.06, "PBEsol": 0.09}, "initial-state_part_in_r²SCAN_eV": 0.22, "final-state_part_in_r²SCAN_eV": -0.13}], "in_r²SCAN": {"bader_charge_without_and_with_the_hole_e": [-1.29, -1.18], "correction_for_the_hole's_images_already_included_eV": 0.0}}, {"line": "Al 2p3/2", "atom": "Al5", "which_is": "surface Al bonded to 6 Ru and 4 Al, and to Cl and P of the species", "atoms_like_it_with_itself": 2, "bond_lengths_ang": {"Ru": [2.5, 2.52, 2.59, 2.59, 2.63, 2.65], "Al": [2.91, 2.96, 2.96, 2.99], "species Cl": [2.36], "species P": [2.66]}, "height_over_the_clean_face's_outermost_heavy_atom_ang": 0.0, "binding_energy_eV": {"r²SCAN": 72.74, "RPBE": 72.77, "PBEsol": 72.72}, "shifts": [{"from": "the substrate's own line", "eV": {"r²SCAN": 1.12, "RPBE": 1.06, "PBEsol": 1.05}, "initial-state_part_in_r²SCAN_eV": 1.11, "final-state_part_in_r²SCAN_eV": 0.01}], "in_r²SCAN": {"bader_charge_without_and_with_the_hole_e": [2.05, 0.78], "correction_for_the_hole's_images_already_included_eV": 0.0}}, {"line": "Ru 3d5/2", "atom": "Ru6", "which_is": "surface Ru bonded to 6 Al and 4 Ru, and to Cl of the species", "atoms_like_it_with_itself": 4, "bond_lengths_ang": {"Al": [2.53, 2.56, 2.57, 2.59, 2.61, 2.64], "Ru": [2.87, 2.94, 3.0, 3.12], "species Cl": [2.63]}, "height_over_the_clean_face's_outermost_heavy_atom_ang": 0.0, "binding_energy_eV": {"r²SCAN": 278.66, "RPBE": 278.69, "PBEsol": 278.68}, "shifts": [{"from": "the substrate's own line", "eV": {"r²SCAN": -0.01, "RPBE": -0.02, "PBEsol": 0.0}, "initial-state_part_in_r²SCAN_eV": 0.06, "final-state_part_in_r²SCAN_eV": -0.07}], "in_r²SCAN": {"bader_charge_without_and_with_the_hole_e": [-1.52, -1.39], "range_of_the_like_atoms'_initial-state_shifts_from_this_one_eV": [-0.09, 0.12], "correction_for_the_hole's_images_already_included_eV": 0.0}}, {"line": "Ru 3d5/2", "atom": "Ru7", "which_is": "surface Ru bonded to 6 Al and 4 Ru, and to P of the species", "atoms_like_it_with_itself": 2, "bond_lengths_ang": {"Al": [2.56, 2.58, 2.58, 2.59, 2.63, 2.64], "Ru": [2.87, 3.0, 3.0, 3.1], "species P": [2.2]}, "height_over_the_clean_face's_outermost_heavy_atom_ang": 0.0, "binding_energy_eV": {"r²SCAN": 279.03, "RPBE": 279.04, "PBEsol": 279.01}, "shifts": [{"from": "the substrate's own line", "eV": {"r²SCAN": 0.36, "RPBE": 0.33, "PBEsol": 0.32}, "initial-state_part_in_r²SCAN_eV": 0.31, "final-state_part_in_r²SCAN_eV": 0.05}], "in_r²SCAN": {"bader_charge_without_and_with_the_hole_e": [-1.61, -1.54], "range_of_the_like_atoms'_initial-state_shifts_from_this_one_eV": [0.0, 0.06], "correction_for_the_hole's_images_already_included_eV": 0.0}}], "agreement_of_the_functionals": {"shifts_whose_sign_they_agree_on": 5, "shifts_whose_sign_they_disagree_on": 0, "other_shifts_within_0.1_eV_of_zero_in_one_or_more": 2, "their_mean_span": "0.13 eV, or 7% of the shifts' mean size"}, "clean_face's_top_atoms'_binding_energies_in_r²SCAN_eV": ["Ru bonded to 6 Al and 4 Ru, 0.0 Å deep: 278.53", "Al bonded to 6 Ru and 4 Al, 0.0 Å deep: 71.71", "Al bonded to 8 Ru and 6 Al, 2.1 Å deep: 71.68", "Ru bonded to 8 Al and 6 Ru, 2.1 Å deep: 278.81"], "structure": {"about": "In Å, with z along the outward normal. The atoms with lines are numbered, and the rest of the species and the slab's nearest atoms follow.", "cell_ang": [[11.907, 0.0, 0.0], [-5.954, 8.42, 0.0], [0.0, 0.0, 19.0]], "atoms": ["P1 0.00 0.00 0.00", "Cl2 1.55 6.48 0.18", "Cl3 0.01 -3.48 0.30", "Ru4 1.43 4.28 -1.50", "Al5 0.00 2.08 -1.66", "Ru6 1.54 8.40 -1.61", "Ru7 -1.54 0.00 -1.58", "Cl -0.10 3.42 0.27", "Ru 1.56 0.01 -1.56", "Al 0.01 -2.07 -1.64", "Al 3.06 6.24 -1.69", "Ru -1.51 4.26 -1.58", "Ru 1.49 -4.25 -1.54", "Ru 1.47 2.13 -3.69", "Al -0.11 6.40 -1.69", "Ru -1.42 -4.27 -1.61", "Ru -1.48 2.12 -3.70", "Al 0.03 10.43 -1.66", "Al 2.96 10.54 -1.64", "Al 2.94 8.44 -3.76", "Al 2.95 2.21 -1.63", "Al 0.00 4.25 -3.67", "Al 0.00 8.44 -3.71", "Al 0.00 0.02 -3.71", "Al 2.96 4.22 -3.69", "Ru 1.49 6.33 -3.69", "Ru 1.49 10.53 -3.72", "Ru -1.46 -2.10 -3.72", "Ru -1.58 8.46 -1.65"]}, "run_times": ["the ground state of a slab in VASP, in PBEsol and then RPBE and then r²SCAN (68 atoms): 698 s on 16 vCPUs (AMD EPYC).", "a core hole of a slab in VASP, in PBEsol and then RPBE and then r²SCAN, 7 runs (68 atoms): 602 to 1,223 s each on 16 vCPUs (AMD EPYC, Intel Xeon)."]}